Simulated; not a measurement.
{"formula": "LiGd2IrO6", "space_group": "P2_1/c", "property": "orbital make-up of the electronic states", "method": {"name": "r²SCAN, with Löwdin's projections of the states", "program": "our DFT code", "known_error": "In our tests on 61 crystals, our DFT code and VASP agreed within 0.05 eV on a centre and 1 point on a share nine times in ten, but another choice of orbitals often changes a share by 10 to 60% of itself, and typically moves a centre by 0.1 eV, or by 0.3 for an early metal's d and 0.7 for a metal's p."}, "notes": ["Our DFT code projects the states on free atoms' orbitals, made orthogonal by Löwdin's method, and our own script averages over energy, so counts and shares are approximate.", "A shell's centre is the mean energy of the middle 80% of its filled states, over all its element's atoms, and its marks are the means around their 10% and 90% points. Its count includes its share of the bonds, so a formally empty shell has one too.", "What a shell has below the lowest energy that is counted, as in the 2s bands of N, O and F, is left out, so its count can be short.", "r²SCAN puts Gd's filled 4f states about 3 eV too high, and its empty ones too low.", "Energies are from the Fermi level, and states are counted down to −12 eV. A shell may have gaps between its marks, so its centre is a mean and needn't be a level. Weight in a distant band can pull a mark far out, and the centre too.", "Densities of states are of both spins, and are converged to about 5%, except beside narrow peaks and in dips. Those at the Fermi level are averaged over about 0.1 eV, so beside a steep edge they take in its tail.", "The rest of the states lies in shells that aren't named, such as most elements' outer s, or in no orbital, as between the atoms. Most metals' empty p shells aren't projected on, so their neighbours' counts and shares take in part of that weight.", "The d shell of Gd is wide enough to take in part of the neighbours' states, so its weight in the filled states and at the Fermi level can be too high.", "These states are calculated without spin–orbit coupling, which would split Gd 4f and Ir 5d.", "The remaining notes are on the crystal's structure and ground state.", "The ground state's two gaps alone don't show whether spin–orbit coupling has inverted the bands.", "Without a U, r²SCAN can turn an insulating oxide or halide with moments into a metal.", "The magnetic orders were compared without spin–orbit coupling, which is strong on Ir, and can change which is lowest.", "r²SCAN can give a metal moments that are too large, or that the real one lacks, and can choose the wrong order."], "caution": "The crystal's structure or ground state is in some doubt; see the notes after the results.", "structure": {"cell": {"a": 5.305, "b": 5.711, "c": 9.162, "beta": 123.47}, "sites": [["Li", "2a", 0, 0, 0], ["Gd", "4e", 0.2254, 0.0782, 0.7447], ["Ir", "2d", 0.5, 0, 0.5], ["O", "4e", 0.139, 0.1847, 0.4464], ["O", "4e", 0.2747, 0.7114, 0.4437], ["O", "4e", 0.3595, 0.0372, 0.2504]], "relaxed_in": "r²SCAN", "starting_structure": "a guess, made by putting other elements into another crystal's structure, and relaxing or resizing it with learned potentials"}, "values": {"filled_shells": {"Gd 5d": {"electrons_per_atom": 1.2, "centre_eV": -4.2, "lower_mark_eV": -6.5, "upper_mark_eV": -2.0}, "Gd 4f": {"electrons_per_atom": 7.1, "centre_eV": -3.75, "lower_mark_eV": -4.1, "upper_mark_eV": -3.2}, "Ir 5d": {"electrons_per_atom": 6.4, "centre_eV": -4.71, "lower_mark_eV": -6.9, "upper_mark_eV": -0.5}, "O 2p": {"electrons_per_atom": 4.9, "centre_eV": -3.67, "lower_mark_eV": -6.4, "upper_mark_eV": -1.7}}, "states_at_the_fermi_level_per_eV_per_atom": 0.066, "mean_states_per_eV_per_atom_in_ranges_from_the_fermi_level": {"−1.5 to 0 eV": 0.27, "−0.3 to 0 eV": 0.2, "0 to 0.3 eV": 0.2, "0 to 1.5 eV": 0.13}, "shares_at_the_fermi_level_percent": {"Ir 5d": 52, "O 2p": 40, "Gd 5d": 5, "Gd 4f": 1, "the rest": 3}, "states_at_the_fermi_level_per_eV_per_atom_of_its_element": {"Gd 5d": 0.016, "Gd 4f": 0.003, "Ir 5d": 0.34, "O 2p": 0.044}}, "ground_state": {"method": "r²SCAN", "program": "our DFT code", "energy_above_hull_meV_per_atom": 0, "magnetic_order": "ferrimagnetic", "kind_of_order_is_decided_in_this_method": false}, "notes_on_the_results": {"notes": ["Within 1.5 eV of the Fermi level the density of states, per eV and atom and averaged over about 0.1 eV, is highest (0.48) at +0.35 eV. It stays above half of that from +0.18 to +0.58 eV. Within 1.5 eV of the Fermi level it is lowest (0.000) at the upper end of that range.", "The remaining notes are on the crystal's structure and ground state.", "The magnetic order is undecided, since the lowest states are too close to rank with confidence.", "The gap depends on the order: in r²SCAN and on the same k-points, another state, with opposed spins and no net moment, has a gap of 0.26 eV.", "By the formula's charges, its Ir has four 5d electrons, and in an octahedron spin–orbit coupling usually leaves such an ion with no moment (J = 0). So the real crystal may well have no moments on Ir, and no order of them. In our tests K₂OsBr₆ and Ba₂YIrO₆ kept their moments even with the coupling, though both are really non-magnetic (Warzanowski et al., doi:10.1103/PhysRevB.108.125120, 2023; and Hammerath et al., arXiv:1707.06027, 2017)."]}, "run_times": {"this_property": ["Our DFT code, r²SCAN single point with density of states (20 atoms, 210 k-points, 1,404-point k-mesh for the density of states, spin-polarised): 4.1 min on 16 vCPUs (Intel Xeon)."]}}